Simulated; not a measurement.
{"formula": "SrZnSnSe4", "space_group": "Ama2", "property": "Pockels effect", "method": {"name": "r²SCAN perturbation theory for χ⁽²⁾, the Raman tensors and the Born charges, and r²SCAN+rVV10 finite displacements for the vibrations at Γ, in a clamped cell at 0 K and at low optical frequency", "program": "The DFT code, with our own scripts for combining those by Veithen, Gonze and Ghosez's formula", "known_error": "In our tests on ten bulk crystals with gaps over 1.5 eV in r²SCAN, a main entry was typically 16% from the measured one and 0.6 to 1.3 times it, but three or four times off against films of AlN and GaN, and other entries were rougher."}, "notes": ["r is in Voigt's notation, with x, y and z along a, b and c. Symmetry gives the entries that aren't listed, and all change sign in the inverted crystal.", "Each largest value is over all polarisations of the light and directions of the field. The field's sense, which isn't given, is the one that makes r positive, and its parts' signs follow that.", "A field E changes the refractive index n by −n³rE/2.", "Where a cation has a lone pair, as Pb, Bi and Sn can, r²SCAN can greatly overstate the polar distortion, as it did in PbTiO₃ and Sn₂P₂S₆.", "The values leave out spin–orbit coupling.", "The remaining notes are on the crystal's structure and ground state.", "The gap in r²SCAN+rVV10 is typically 20 to 30% too narrow, by our tests."], "values": {"largest_r_pm_per_V": 5.24, "largest_n3r_pm_per_V": 79.1, "largest_n3r_over_the_permittivity_along_the_field_pm_per_V": 8.68, "of_the_largest_r": {"light_polarised": "at θ = 49° from z and φ = 0° from x", "field": "at θ = 70° from z and φ = 0° from x", "electrons_part_pm_per_V": 3.26, "ions_part_pm_per_V": 1.98, "clamped_permittivity_along_the_field": 9.22, "vibrations_that_give_most": [{"frequency_cm-1": 143, "part_pm_per_V": 1.2, "kinetic_energy": "50% on Sr and 47% on Se"}, {"frequency_cm-1": 69, "part_pm_per_V": 1.2, "kinetic_energy": "45% on Se, 34% on Zn and 20% on Sn"}, {"frequency_cm-1": 230, "part_pm_per_V": -0.78, "kinetic_energy": "61% on Se and 33% on Sn"}]}, "r_pm_per_V": {"r51": -4.96, "r42": 3.51, "r23": 3.5, "r13": -3.3, "r33": 0.17}, "electrons_parts_pm_per_V": {"r51": -2.8, "r42": 2.8, "r23": 3.3, "r13": -3.62, "r33": 0.33}, "ions_parts_pm_per_V": {"r51": -2.16, "r42": 0.71, "r23": 0.2, "r13": 0.32, "r33": -0.16}, "refractive_indices_for_light_polarised": {"along a": 2.329, "along b": 2.44, "along c": 2.646}}, "structure": {"cell": {"a": 10.876, "b": 10.957, "c": 6.569}, "sites": [["Sr", "4a", 0, 0, 0], ["Zn", "4b", 0.25, 0.1503, 0.4306], ["Sn", "4b", 0.25, 0.2791, 0.9977], ["Se", "4b", 0.25, 0.0852, 0.7785], ["Se", "4b", 0.25, 0.4486, 0.7447], ["Se", "8c", 0.075, 0.2516, 0.2522]], "relaxed_in": "r²SCAN+rVV10", "starting_structure": "a calculated one, made by putting other elements into a structure from the Materials Project or the Crystallography Open Database and relaxing it with the learned potential PET-OMat"}, "ground_state": {"method": "r²SCAN+rVV10", "program": "dft", "energy_above_hull_meV_per_atom": 12, "magnetic_order": "none"}, "notes_on_the_results": {"notes": ["The electrons' response keeps r²SCAN's own gap, which is about 2.2 eV on its k-mesh, though a mesh can miss the band edges. The cell is clamped, as above its acoustic resonances, so the part that a piezoelectric strain adds is left out.", "The product n³r is largest for about the same light and field as r.", "The ratio of n³r to the clamped permittivity along the field is largest for about the same light and field as n³r. That permittivity is 9.08."]}, "run_times": {"this_property": ["r²SCAN DFPT Raman tensors and χ⁽²⁾ with their ground state (14 atoms, 48 k-points, further k-points of its own for the field's response): 10 min on 16 vCPUs (Intel Xeon).", "r²SCAN+rVV10 finite-difference Γ-point phonons with their ground state (14 atoms, 48 k-points): 2.2 min on 16 vCPUs (AMD EPYC).", "r²SCAN DFPT permittivity and Born charges with their ground state (14 atoms, 48 k-points, further k-points of its own for the field's response): 88 s on 4 vCPUs (AMD EPYC 9R45).", "Together these used 3.4 vCPU-hours."]}}